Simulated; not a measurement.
{"formula": "Ta2O5", "space_group": "C2/c", "property": "point defect", "of": {"defect": "As on O's site", "site": ["O", "8f", 0.1103, 0.4452, 0.975]}, "method": {"name": "r²SCAN supercell at one k-point, searched from several starting structures in PBEsol, relaxed in VASP, given its energies by single points in our DFT code, corrected for its size, and set against HSE06's band edges, with VASP's changes of energy in a larger supercell of 168 atoms", "program": "VASP 6.6.1 for the supercells' structures, with our DFT code for their energies, our DFT code for the band edges and the permittivity, and pydefect 0.10.1 for the correction", "known_error": "This sort of defect wasn't checked systematically, but donors' levels deeper than 0.1 eV were 0.4 eV from measured ones on average, and anion vacancies' 0.6 eV; formation energies were 0.5 eV off for Schottky and Frenkel pairs, nearly all in halides, and a like calculation of neutral oxygen vacancies was 0.8 eV off; those tests had no larger supercell. All those tests but the oxygen vacancies' had VASP's energies for the supercells, and not our DFT code's. The cells weren't relaxed again in our DFT code, which would usually change the energies only slightly. A capture's relaxation and emission peak are more sensitive to that."}, "notes": ["The remaining notes are on the crystal's structure and ground state.", "In a wide-gap oxide of Ti, V, Nb, Ta, Mo or W, the gap in r²SCAN is typically 0 to 15% below the measured edge of absorption, by our tests."], "caution": "Some of these results are doubtful; see the notes after them.", "values": {"host_band_gap_eV": 4.69, "stable_charges": [3, -1], "further_charges_may_be_stable": true, "transition_levels": [{"charges": "+3/-1", "above_valence_band_eV": 3.62, "below_conduction_band_eV": 1.08}], "formation_energy_with_fermi_level_at_valence_band_top_eV": {"+3": -6.45, "+2": null, "+1": 0.9, "0": 4.5, "-1": 8.02}, "formation_energy_with_fermi_level_in_mid_gap_eV": null, "growth_for_these_energies": {"favours_the_defect": "most", "chemical_potentials_from_elements_at_0_K_eV": {"As": 0.0, "O": -3.68}, "in_equilibrium_with": ["elemental As", "solid TaAs₂ from the Materials Project"]}, "capture_of_a_carrier": {"charge_before": -1, "captures": "hole", "zero_phonon_line_eV": 3.52, "relaxation_energy_eV": 0.77, "mean_phonon_energy_meV": 58, "huang_rhys_factor": null, "classical_barrier_to_nonradiative_capture_eV": null, "emission_peak_if_radiative_eV": 2.75, "emission_width_at_300_K_eV": 0.56}}, "structure": {"cell": {"a": 12.82, "b": 4.867, "c": 5.534, "beta": 103.83}, "sites": [["Ta", "8f", 0.1403, 0.2463, 0.2653], ["O", "4e", 0, 0.1032, 0.25], ["O", "8f", 0.1103, 0.4452, 0.975], ["O", "8f", 0.2049, 0.0707, 0.6276]], "relaxed_in": "r²SCAN", "starting_structure": "a calculated one from the Open Quantum Materials Database"}, "ground_state": {"method": "r²SCAN", "program": "our DFT code", "energy_above_hull_meV_per_atom": 0, "magnetic_order": "none"}, "notes_on_the_results": {"notes": ["Charges from +3 to −1 were calculated, in a supercell of 70 atoms whose images lie 9.7 Å apart. There, at one mean-value k-point, away from Γ, VASP relaxed 103 defect structures with PBEsol, and then, with r²SCAN, the best at each charge that the defect held. A relaxation stops, often at its first step in the second functional, once it is predicted to gain under 4 meV more in the first or 8 meV in the second, and that gain is counted. One that runs out of steps may have up to 50 meV left. The size correction (after Kumagai and Oba) uses a static permittivity of 20 to 47 by axis. Each of three sites of O had its own search through the charges. The numbers here are for the site O2, on which the defect costs least in r²SCAN, to within 0.05 eV, at a charge of +3.", "Aligned by the mean electrostatic potential, HSE06's valence-band top lies 0.72 eV below r²SCAN's, and its conduction-band bottom 0.33 eV above r²SCAN's, whose gap is 3.64 eV with the supercell's settings. These values leave out spin–orbit coupling, which narrows the ground state's gap by 0.04 eV. Unless it is said below, a deep level stays put while those edges move, so its depth changes by that edge's shift.", "The formation energies and levels are from single points in our DFT code with r²SCAN, at the same k-point, on the structures that VASP relaxed: the perfect cell's and the defect's at charges of +3, +2, +1, 0 and −1. The elements' energies are our DFT code's too, as the chemical potentials are. The structures, the spins, the orbitals that decide which states count, the changes in the larger supercell and the relaxation that follows a capture are VASP's. So are r²SCAN's own gap and band edges above, and the energy by which the perfect crystal traps a carrier, which therefore compares only roughly with the energies here. Any other structure's energy is VASP's, plus the two codes' difference at the nearest of those charges.", "With r²SCAN, VASP also relaxed the states that are stable or nearly so in a larger supercell, of 168 atoms whose images lie 12.8 Å apart, and corrected them likewise. That changed their energies by +0.13 eV at +3, +0.11 eV at +2, +0.01 eV at +1, −0.03 eV at 0 and −0.04 eV at −1. The results include those changes, while the structures, the relaxation that follows a capture and any other state's energy are the first cell's. Counting from the valence-band top, the first cell alone gave (+3/−1) at 3.66 eV. A still larger cell might move the formation energy by up to as much again, either way.", "The level (+3/−1) takes more than one electron at once, but a charge between may be stable, so a negative U isn't shown.", "At a charge of −1, it has 3 Ta at 2.33 to 2.83 Å and 3 O at 2.63 to 2.83 Å, where O had 2 Ta at 1.84 to 1.99 Å, and lies 0.9 Å off the site. At a charge of +3, it has 2 O at 1.79 to 1.87 Å, where O had 2 Ta at 1.84 to 1.99 Å (of which 2 Ta are now 2.67 to 2.89 Å away), and lies 1.2 Å off the site, and one Ta atom has moved 1.8 Å away from the defect's site.", "At a charge of +1 it or the atoms near it can rearrange, but the best such structure that was found misses being stable by 0.12 eV where it comes nearest: it has 1 O at 1.95 Å, where O had 2 Ta at 1.84 to 1.99 Å (of which 2 Ta are now 2.43 to 2.52 Å away), and lies 0.7 Å off the site.", "At a charge of −1 the defect can capture a hole from the valence-band top, which frees 3.52 eV. The atoms then move, by 3.1 amu^½ Å in mass-weighted distance, and give 0.77 eV to phonons, so the emission peaks at 2.75 eV. Of that relaxation, 0.31 eV is the correction for the cell's size, mostly for the ions' polarisation beyond it. The motion and its forces are only those within the cell. By the forces that set off that motion, the phonons' mean energy is 58 meV. That makes the band 0.50 eV wide at half its height in the cold, and 0.56 eV at 300 K. The classical barrier to capture and the Huang–Rhys factor are too sensitive to the small forces that were left on the initial structure to be given. Any error in HSE06's gap passes into these energies. This capture is at the level (0/−1), 3.52 eV above the valence-band top and 1.17 eV below the conduction-band bottom. That isn't among the levels above, since the state at a charge of 0 misses being stable by 0.09 eV where it comes nearest. In that state, with one unpaired electron and 53% of the atoms' spin on one As, it has 3 Ta at 2.41 to 2.80 Å and 7 O at 2.66 to 2.92 Å, where O had 2 Ta at 1.84 to 1.99 Å and 4 O at 2.64 to 2.85 Å, and lies 0.8 Å off the site. Stiff modes rule the phonons' mean energy, so a Huang–Rhys factor made from it would be a lower bound. The hole is taken from its band's edge, though by this method it first traps itself in this crystal, by 0.51 eV, which would lower the zero-phonon line by as much. In our tests in GaN, this method's emission peaks were 0.15 to 0.9 eV too low.", "The levels on the other sites are only for information, and are from r²SCAN's energies in the first supercell, counted from HSE06's valence-band top. On O1 it costs 1.12 eV more in mid-gap, and has (+3/+1) at 3.06 eV; (+1/−1) at 3.30 eV. On O3 it costs 1.16 eV more in mid-gap, and has (+3/+1) at 3.42 eV; (+1/−1) at 3.56 eV.", "O₂ is taken as no richer than at 1000 K and 1 bar, and all else is at 0 K. With the Fermi level near enough to the valence-band top its energy is below zero, so it would form until it had pushed the Fermi level back.", "No charge more positive than +3 was calculated, though it may reach one, so a level may be missing, and the formation energy too high. Only the nearest neighbours are listed, so longer bonds may be left out. An element's sites are numbered in the order in which the structure lists them. In such a compound of Ta, HSE06's gap may be too wide as well as too narrow, and the levels' depths err with it. The edges' error also passes into the formation energies of charged states, and of those with a shallow or localised carrier.", "The functionals r²SCAN and HSE06 agree that this defect can turn positive (a donor level) or negative (an acceptor level), and that it is stable at a charge of +3 and −1. A level counts here however deep it is, and needn't dope the crystal. Further charges may be stable in each. The one level that can be compared is (+3/−1): r²SCAN and HSE06 put it 77% and 79% of the way up their gaps, and differ by 2% of the gap. These results aren't independent: the hybrid starts from r²SCAN's structures and spins and tries no other charge, and r²SCAN takes HSE06's band edges. The defect wasn't calculated in DD-RSH-CAM. The programs differ too, since r²SCAN's energies are our DFT code's and a hybrid's are VASP's, which can account for part of any disagreement. In r²SCAN, the two programs put this defect's levels up to 0.03 eV apart, or 0.7% of the gap.", "At some charges this defect may be lower with a carrier that traps itself beside it, since such a trap wasn't sought at every charge. So the values that this is likeliest to change aren't given, and the others are for the structures that were found."]}, "run_times": {"this_property": ["Our DFT code, r²SCAN single point, 7 runs: from 4 s (14 atoms, 60 k-points) to 48 s (70 atoms, 1 k-point, spin-polarised) on 4 vCPUs, summing to 3.0 min.", "Our DFT code, HSE06 single point with band energies (14 atoms, 36 k-points, bands at 7 k-points): 61 s on 16 vCPUs (AMD EPYC).", "Our DFT code, r²SCAN single point with band energies (14 atoms, 120 k-points, bands at 4 k-points): 8 s on 4 vCPUs (AMD EPYC).", "Our DFT code, r²SCAN DFPT Γ-point phonons, permittivity and Born charges with their ground state (14 atoms, 60 k-points, further k-points of its own for the field's response): 23 s on 16 vCPUs (AMD EPYC).", "pydefect, finite-size charge corrections, 110 runs: 1 to 3 s each on 4 vCPUs (AMD EPYC), summing to 3.5 min.", "Its runs, timed or not, include those on the perfect crystal, and any on an element, but not those behind its hull of competing phases."]}}